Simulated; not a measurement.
{"formula": "Y7NiS5", "space_group": "Cmcm", "property": "orbital make-up of the electronic states", "method": {"name": "r²SCAN, with Löwdin's projections of the states", "program": "our DFT code", "known_error": "In our tests on 61 crystals, our DFT code and VASP agreed within 0.05 eV on a centre and 1 point on a share nine times in ten, but another choice of orbitals often changes a share by 10 to 60% of itself, and typically moves a centre by 0.1 eV, or by 0.3 for an early metal's d and 0.7 for a metal's p."}, "notes": ["Our DFT code projects the states on free atoms' orbitals, made orthogonal by Löwdin's method, and our own script averages over energy, so counts and shares are approximate.", "A shell's centre is the mean energy of the middle 80% of its filled states, over all its element's atoms, and its marks are the means around their 10% and 90% points. Its count includes its share of the bonds, so a formally empty shell has one too.", "Energies are from the Fermi level, and states are counted down to −12 eV, or −17 for Y 4d and S 3p. A shell may have gaps between its marks, so its centre is a mean and needn't be a level. Weight in a distant band can pull a mark far out, and the centre too.", "Densities of states are of both spins, and are converged to about 5%, except beside narrow peaks and in dips. Those at the Fermi level are averaged over about 0.1 eV, so beside a steep edge they take in its tail.", "The rest of the states lies in shells that aren't named, such as most elements' outer s, or in no orbital, as between the atoms. Most metals' empty p shells aren't projected on, so their neighbours' counts and shares take in part of that weight.", "The d shell of Y is wide enough to take in part of the neighbours' states, so its weight in the filled states and at the Fermi level can be too high."], "values": {"filled_shells": {"Y 4d": {"electrons_per_atom": 2.1, "centre_eV": null, "lower_mark_eV": null, "upper_mark_eV": -0.3}, "Ni 3d": {"electrons_per_atom": 8.8, "centre_eV": -1.8, "lower_mark_eV": -2.0, "upper_mark_eV": -1.3}, "S 3p": {"electrons_per_atom": 4.6, "centre_eV": -5.4, "lower_mark_eV": -6.5, "upper_mark_eV": -4.5}}, "states_at_the_fermi_level_per_eV_per_atom": 0.47, "mean_states_per_eV_per_atom_in_ranges_from_the_fermi_level": {"−1.5 to 0 eV": 0.46, "−0.3 to 0 eV": 0.44, "0 to 0.3 eV": 0.51, "0 to 1.5 eV": 0.59}, "shares_at_the_fermi_level_percent": {"Y 4d": 76, "Ni 3d": 7, "S 3p": 6, "the rest": 12}, "states_at_the_fermi_level_per_eV_per_atom_of_its_element": {"Y 4d": 0.66, "Ni 3d": 0.42, "S 3p": 0.068}}, "structure": {"cell": {"a": 3.839, "b": 12.854, "c": 23.487}, "sites": [["Y", "4c", 0, 0.4591, 0.25], ["Y", "8f", 0, 0.0893, 0.6115], ["Y", "8f", 0, 0.194, 0.1791], ["Y", "8f", 0, 0.3618, 0.5369], ["Ni", "4c", 0, 0.8019, 0.25], ["S", "4a", 0, 0, 0], ["S", "8f", 0, 0.2761, 0.071], ["S", "8f", 0, 0.4488, 0.6418]], "relaxed_in": "r²SCAN", "starting_structure": "a calculated one from the Alexandria database"}, "ground_state": {"method": "r²SCAN", "program": "our DFT code", "energy_above_hull_meV_per_atom": 11, "magnetic_order": "none"}, "notes_on_the_results": {"notes": ["Part of Y 4d lies far down, among the s bands, which pull its lower mark down to −9.6 eV, and can pull its centre too, which comes out at −3.08 eV, so neither is given as a value.", "Within 1.5 eV of the Fermi level the density of states, per eV and atom and averaged over about 0.1 eV, is highest (0.82) at the upper end of that range. Within 1.5 eV of the Fermi level it is lowest (0.24) at −1.45 eV."]}, "run_times": {"this_property": ["Our DFT code, r²SCAN single point with density of states (26 atoms, 300 k-points, 972-point k-mesh for the density of states): 3.3 min on 16 vCPUs (Intel Xeon)."]}}